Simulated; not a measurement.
{"formula": "Hf4CN", "space_group": "Imma", "property": "plasma frequency and Fermi velocity", "method": {"name": "r²SCAN", "program": "The DFT code and BoltzTraP2 26.3.1", "known_error": "In our tests on 28 metals, its plasma frequencies missed the measured ones by 13% in the median and were mostly too high, most of all in the magnets Fe and FeSn, at 1.7 and 2.6 times the measured."}, "notes": ["BoltzTraP2 interpolated the bands from 1166 irreducible k-points. The sums over the Fermi surface are at 300 K, without spin–orbit coupling. The plasma frequency is Drude's, unscreened. All electrons are taken to have one mean free path λ, which isn't calculated. Correlations that make electrons heavier are left out."], "values": {"plasma_frequency_eV": 3.04, "rms_fermi_velocity_1e5_m_per_s": 2.94, "resistivity_times_mean_free_path_1e-16_ohm_m2": 17.2, "lowest_plasma_frequency_eV": 2.97, "highest_plasma_frequency_eV": 3.16, "resistivity_times_mean_free_path_along_best_axis_1e-16_ohm_m2": 16.1, "resistivity_times_mean_free_path_along_worst_axis_1e-16_ohm_m2": 18.0}, "structure": {"cell": {"a": 6.457, "b": 6.476, "c": 9.102}, "sites": [["Hf", "8h", 0, 0.0091, 0.2473], ["Hf", "8i", 0.2447, 0.25, 0.0031], ["C", "4a", 0, 0, 0], ["N", "4c", 0.25, 0.25, 0.25]], "relaxed_in": "r²SCAN", "starting_structure": "a calculated one from the Alexandria database"}, "ground_state": {"method": "r²SCAN", "program": "dft", "energy_above_hull_meV_per_atom": 52, "magnetic_order": "none"}, "notes_on_the_results": {"notes": ["The plasma frequency is 3.16 eV along a, 2.98 along c and 2.97 along b, with a root mean square of 3.04. On their own k-mesh, these sums have 0.65 states per eV and atom at the Fermi level.", "The resistivity times λ is 16.1 × 10⁻¹⁶ Ω m² along a, 17.5 along c and 18.0 along b, with a harmonic mean of 17.2.", "The remaining notes are on the crystal's structure and ground state.", "Another structure of this formula, one from Alexandria in space group I4_1md, lies 14 meV per atom below the crystal."]}, "run_times": {"this_property": ["r²SCAN single point with band energies, 7 runs (12 atoms, 6×6×6 k-mesh): from 14 s (bands at 64 k-points) to 52 s (bands at 1,166 k-points) on 16 vCPUs (AMD EPYC), summing to 3.1 min.", "BoltzTraP2, band interpolation and Boltzmann transport, 4 runs (12 atoms, 7 bands): from 4 s (64 irreducible k-points) to 10 s (1,166 irreducible k-points) on 4 vCPUs (AMD EPYC), summing to 22 s.", "Together these used 52 vCPU-minutes."]}}